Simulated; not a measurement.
{"formula": "K2Sn(SH)6", "space_group": "R-3", "property": "effective masses", "method": {"name": "r²SCAN+rVV10 without spin–orbit coupling or phonons, as the bare bands' conductivity masses, averaged over each edge's carriers at 300 K", "program": "The DFT code and BoltzTraP2 26.3.1", "known_error": "In our tests against HSE06 with spin–orbit coupling, r²SCAN's mean masses were 8% off for the electrons of 12 semiconductors and 13% off for the holes of nine, which were mostly too light."}, "notes": ["A carrier's mass is the harmonic mean over directions.", "The distance to the next band is the least at one k-point, among the states within 0.1 eV of the edge.", "Coordinates of k are in the reciprocal axes of the conventional cell.", "The remaining notes are on the crystal's structure and ground state.", "The gap in r²SCAN+rVV10 is typically 20 to 30% too narrow, by our tests."], "values": {"electron_mass_mₑ": 0.66, "electron_masses_by_direction_mₑ": {"in the ab plane": 0.72, "along c": 0.56}, "electron_density_of_states_mass_mₑ": 0.62, "effective_density_of_conduction_states_at_300_K_per_cm3": 1.2e+19, "conduction_bottom_at": "Γ", "distance_to_the_next_conduction_band_eV": 2.23, "hole_mass_mₑ": 2.3, "hole_masses_by_direction_mₑ": {"in the ab plane": 3.0, "along c": 1.5}, "hole_density_of_states_mass_mₑ": 5.7, "effective_density_of_valence_states_at_300_K_per_cm3": 3.5e+20, "valence_top_at": "near k = (0.22, −0.06, 0.11)", "distance_to_the_next_valence_band_eV": 0.0}, "structure": {"cell": {"a": 7.689, "c": 16.653}, "sites": [["K", "6c", 0, 0, 0.2686], ["Sn", "3a", 0, 0, 0], ["H", "18f", 0.0046, 0.4461, 0.7969], ["S", "18f", 0.0183, 0.5892, 0.7457]], "relaxed_in": "r²SCAN+rVV10", "starting_structure": "a calculated one, made by putting other elements into a structure from the Materials Project or the Crystallography Open Database and relaxing it with the learned potential PET-OMat"}, "ground_state": {"method": "r²SCAN+rVV10", "program": "dft", "energy_above_hull_meV_per_atom": 0, "magnetic_order": "none"}, "run_times": {"this_property": ["r²SCAN+rVV10 single point with band energies, 5 runs (15 atoms, 50 k-points): from 5 s (bands at 40 k-points) to 32 s (bands at 266 k-points) on 16 vCPUs, summing to 80 s.", "r²SCAN+rVV10 single point with band energies, 2 runs (15 atoms, 50 k-points): 7 s (bands at 1 k-point) and 9 s (bands at 14 k-points) on 4 vCPUs (AMD EPYC).", "BoltzTraP2, band interpolation and Boltzmann transport (15 atoms, 8 bands, 555 irreducible k-points): 24 s on 4 vCPUs (Intel Xeon).", "Together these used 24 vCPU-minutes."]}}